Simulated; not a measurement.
{"material": "amorphous SiO₂/largely crystalline HfO₂ with an oxide layer of 50% B and 50% Ba, at 10.9×10¹⁴ cations/cm²", "family": "thinner and thicker dipole layers between amorphous silica and largely crystalline hafnia", "design": {"dopant": "B", "codopant": "Ba", "share": 50, "cations": 12}, "added_cations_1e14_per_cm2": {"B": 5.44, "Ba": 5.44}, "method": "Learned potentials made this structure. NEP89 quenched the two films, and PET-MAD relaxed them, and then, with every mass set to 25 u, melted the middle of the stack at 5000 K, held it at 3200 K for 4.5 ps, cooled it to 1400 K in 9 ps and then to 100 K, and relaxed it. r²SCAN at 500 eV (PAW, Γ point, dipole correction) then relaxed it for up to 12 steps, towards 0.12 eV/Å. Atoms tagged 0 stayed where the potentials put them, and those tagged 2 moved as one body. The undoped stacks' and crystalline oxides' values were calculated beforehand in the DFT code, with the same PAW files. A threshold shift is the vacuum step of a blank, which is the same stack with a layer of HfO₂, less this stack's. The blank's layer has as many cations as this one. What HSE06 adds to the blank is taken from a blank with eight. No cell was tested for whether bonds still join the silica to the hafnia.", "check_against_measurements": "At this dose the method failed its check. With La, Al and Y, mean shifts from the blank were 0.37 V off, where predicting no shift gives 0.29, though the three came out in the measured order. From the stack with no layer, which wasn't the check's zero, they were 0.20 V off. The measured values were interpolated or scaled from other doses, and the other elements and quantities are unchecked at this one. No measured shift was compared for B. No measured shift was compared for Ba.", "limits": "There is no silicon channel, gate metal or fixed charge, and the layer was put at the interface by hand. The potentials have no explicit long-range electrostatics. PET-MAD's energies favour large dipoles more than r²SCAN's do, so it probably exaggerates differences between layers. The slab's free faces can set its gap. The melt's height is fixed by an assumed volume for each oxide, which the added thickness mostly repeats.", "note": "This is one small glass. Its step scatters from glass to glass by 0.6 to 1.2 V, depending on the layer, so only the mean of many is a prediction. A state's shares are as the DFT code divides it among the atoms, and another division would give other shares.", "zero_of_the_shifts": "The blank only adds HfO₂ to HfO₂, which should shift nothing, yet its vacuum step lies 0.41 ± 0.05 V from that of the stack with no layer, for an unknown cause. So the zero of these shifts is unsure by about that much, and those from the blank were mostly more negative than the measured ones.", "threshold_shift_of_all_cells_V": {"mean": -1.171, "standard_error": 0.091, "cells": 126, "mean_from_the_stack_with_no_layer": -0.758}, "r2SCAN": {"vacuum_step_hafnia_less_silica_eV": 0.773, "slab_gap_eV": 3.279, "highest_filled_state_shares": {"O": 0.92, "Si": 0.0, "Hf": 0.04, "B": 0.0, "Ba": 0.04}, "lowest_empty_state_shares": {"O": 0.69, "Si": 0.29, "Hf": 0.0, "B": 0.0, "Ba": 0.02}, "threshold_shift_V": -2.55, "largest_force_left_eV_per_angstrom": 0.104, "dopants": {"B": {"effective_coordination_number": 2.71, "oxygen_bond_angstrom": 1.353, "share_of_its_oxygens_on_Si": 0.12, "share_of_its_oxygens_on_Hf": 0.56}, "Ba": {"effective_coordination_number": 6.05, "oxygen_bond_angstrom": 2.759, "share_of_its_oxygens_on_Si": 0.33, "share_of_its_oxygens_on_Hf": 0.48}}, "Si_O_Si_bridges": 45, "oxygens_on_one_Si": 6, "O_O_bonds": 0}, "structure_from_the_learned_potentials": {"cell_angstrom": [10.5, 10.5, 30.0], "elements": "O O O Si O O Si Si O O O O O O Si O O Si Si O O O Si O O Si Si Si Si O O O Si Si O O O O O O O O O Si O Si O O O O O O Si Si Si O Si O Si O Si O O Si O Si Si O O O O O O O Hf O O O Hf O O O Hf O O O O Hf Hf Hf O Hf Hf Hf O Hf Hf O Hf O Hf Hf O O O Hf Hf O O O O O Hf O O O Hf O O O Hf Hf O Hf O Hf Hf O O O O O O O O O Hf O O O O O O O B B Ba Ba O O B O O O O Ba B O Ba Ba O B Ba O O O O B O O O", "tags": "001010111011001110000110000011110101011110001100110011000111111100001100212122211211121222112121112111212212211112122212222121111112221122221212111111111111111111111111111", "positions_angstrom": [[1.993, 1.491, 8.649], [4.124, 2.274, 7.252], [1.554, 9.573, 11.769], [9.264, 4.665, 5.727], [8.802, 9.057, 9.876], [5.684, 2.677, 5.22], [4.919, 9.162, 9.027], [4.372, 6.624, 11.749], [8.121, 0.934, 9.91], [8.797, 4.752, 7.282], [1.379, 1.276, 17.232], [1.22, 5.689, 9.403], [2.145, 7.383, 7.712], [10.11, 0.345, 8.404], [6.418, 6.362, 9.409], [9.689, 7.766, 11.863], [3.201, 3.704, 9.522], [0.971, 0.713, 7.641], [4.201, 2.12, 5.646], [4.209, 0.537, 5.284], [8.827, 8.846, 5.737], [5.215, 6.955, 13.127], [8.698, 10.344, 8.951], [0.707, 1.694, 6.358], [6.186, 9.282, 5.717], [2.077, 8.446, 6.479], [9.853, 7.606, 6.047], [4.667, 9.713, 6.105], [5.502, 0.242, 11.572], [3.718, 8.106, 11.641], [1.157, 3.87, 11.261], [6.659, 5.04, 8.503], [0.854, 7.152, 8.676], [1.322, 6.498, 14.272], [7.365, 2.613, 7.351], [5.495, 6.099, 10.699], [4.688, 10.034, 7.693], [3.356, 9.27, 9.549], [1.416, 7.131, 12.732], [0.854, 8.062, 10.001], [3.834, 0.362, 11.616], [10.065, 7.369, 7.673], [2.804, 2.816, 5.073], [7.881, 3.848, 8.269], [5.795, 9.905, 10.189], [7.826, 2.102, 10.927], [1.689, 9.894, 7.084], [1.978, 3.761, 7.35], [2.57, 6.695, 15.192], [7.948, 6.664, 10.019], [3.549, 8.567, 5.804], [7.71, 10.076, 7.74], [3.083, 9.484, 11.129], [2.183, 4.714, 10.385], [2.926, 2.761, 8.219], [8.186, 3.61, 5.054], [1.425, 3.113, 5.965], [5.693, 7.718, 8.752], [8.363, 7.962, 10.929], [5.783, 9.848, 12.899], [6.248, 8.281, 13.305], [8.845, 2.378, 12.092], [6.298, 1.672, 11.48], [0.762, 8.104, 11.628], [9.304, 6.249, 5.311], [7.235, 2.443, 5.729], [7.643, 9.903, 6.13], [7.726, 0.898, 5.438], [8.076, 3.408, 9.835], [3.174, 5.568, 11.42], [0.268, 4.088, 5.394], [0.856, 7.983, 5.496], [8.297, 4.87, 24.893], [9.39, 8.387, 21.312], [1.753, 3.117, 24.517], [1.593, 4.89, 21.027], [8.295, 1.371, 24.889], [0.281, 10.118, 23.132], [9.668, 8.368, 23.418], [4.096, 1.342, 21.271], [7.234, 8.091, 12.014], [0.279, 3.12, 23.13], [5.463, 8.365, 19.402], [1.405, 9.956, 19.172], [9.384, 4.783, 21.287], [3.004, 10.125, 22.934], [4.144, 8.345, 21.245], [1.754, 10.118, 24.519], [1.754, 6.617, 24.513], [7.004, 6.618, 24.521], [1.428, 6.551, 19.141], [2.584, 3.064, 20.846], [4.42, 8.37, 23.416], [2.76, 10.048, 20.8], [3.048, 8.37, 24.885], [7.996, 10.164, 20.766], [7.966, 6.636, 20.826], [6.91, 8.403, 20.923], [7.0, 3.118, 24.518], [0.65, 4.934, 14.141], [7.934, 3.147, 20.842], [0.096, 4.861, 19.604], [0.605, 1.369, 24.945], [5.473, 4.406, 17.538], [3.048, 4.868, 24.884], [9.667, 1.368, 23.418], [0.232, 1.143, 19.294], [5.856, 8.372, 24.946], [5.53, 3.117, 23.128], [6.618, 10.238, 19.196], [9.394, 1.477, 21.004], [1.072, 3.094, 19.276], [5.319, 1.33, 19.588], [3.006, 6.62, 22.93], [6.835, 4.876, 21.098], [5.532, 6.62, 23.131], [4.415, 1.368, 23.418], [0.607, 4.871, 24.943], [0.458, 5.322, 17.447], [8.255, 10.119, 22.934], [7.003, 10.118, 24.518], [9.666, 4.869, 23.418], [8.298, 8.368, 24.891], [5.349, 4.942, 19.621], [0.607, 8.366, 24.944], [2.802, 6.614, 20.835], [0.116, 8.366, 19.616], [6.832, 1.393, 21.068], [4.082, 10.096, 19.265], [1.592, 1.264, 20.921], [4.234, 0.108, 15.39], [8.254, 6.618, 22.935], [0.282, 6.618, 23.124], [5.856, 4.868, 24.942], [6.452, 3.127, 19.319], [4.128, 4.934, 21.3], [4.419, 4.868, 23.414], [5.854, 1.368, 24.944], [3.001, 3.114, 22.931], [3.046, 1.37, 24.893], [3.875, 3.184, 19.368], [8.252, 3.122, 22.934], [1.597, 8.298, 21.042], [5.534, 10.119, 23.125], [8.597, 2.842, 17.926], [0.727, 1.052, 16.164], [3.017, 8.73, 16.844], [2.826, 3.834, 16.992], [7.53, 3.162, 17.117], [8.91, 3.689, 19.023], [3.699, 1.19, 15.052], [6.854, 8.273, 14.75], [0.456, 7.84, 17.494], [3.097, 2.248, 14.713], [0.229, 0.792, 15.047], [7.226, 6.251, 16.467], [0.761, 6.581, 17.831], [6.624, 6.543, 19.229], [1.038, 1.897, 12.804], [9.345, 4.861, 11.92], [10.316, 6.906, 14.864], [6.191, 3.155, 17.72], [6.863, 10.396, 16.476], [9.376, 9.967, 19.272], [5.531, 8.386, 17.444], [9.381, 6.631, 19.403], [9.296, 1.707, 17.83], [9.928, 5.572, 14.654], [5.474, 1.918, 17.545], [4.076, 6.619, 19.257], [8.728, 5.074, 14.575]]}, "structure_after_r2SCAN": {"cell_angstrom": [10.5, 10.5, 30.0], "elements": "O O O Si O O Si Si O O O O O O Si O O Si Si O O O Si O O Si Si Si Si O O O Si Si O O O O O O O O O Si O Si O O O O O O Si Si Si O Si O Si O Si O O Si O Si Si O O O O O O O Hf O O O Hf O O O Hf O O O O Hf Hf Hf O Hf Hf Hf O Hf Hf O Hf O Hf Hf O O O Hf Hf O O O O O Hf O O O Hf O O O Hf Hf O Hf O Hf Hf O O O O O O O O O Hf O O O O O O O B B Ba Ba O O B O O O O Ba B O Ba Ba O B Ba O O O O B O O O", "tags": "001010111011001110000110000011110101011110001100110011000111111100001100212122211211121222112121112111212212211112122212222121111112221122221212111111111111111111111111111", "positions_angstrom": [[1.993, 1.491, 8.649], [4.124, 2.274, 7.252], [1.518, 9.56, 11.74], [9.264, 4.665, 5.727], [8.784, 9.028, 9.825], [5.684, 2.677, 5.22], [4.896, 9.144, 9.02], [4.34, 6.611, 11.735], [8.15, 0.92, 9.953], [8.797, 4.752, 7.282], [0.924, 1.332, 16.958], [1.222, 5.699, 9.392], [2.145, 7.383, 7.712], [10.11, 0.345, 8.404], [6.39, 6.35, 9.395], [9.643, 7.794, 11.837], [3.182, 3.697, 9.526], [0.971, 0.713, 7.641], [4.201, 2.12, 5.646], [4.209, 0.537, 5.284], [8.827, 8.846, 5.737], [5.205, 6.963, 13.087], [8.693, 10.348, 8.956], [0.707, 1.694, 6.358], [6.186, 9.282, 5.717], [2.077, 8.446, 6.479], [9.853, 7.606, 6.047], [4.667, 9.713, 6.105], [5.439, 0.265, 11.521], [3.682, 8.093, 11.612], [1.09, 3.872, 11.235], [6.651, 5.035, 8.478], [0.854, 7.152, 8.676], [1.185, 6.511, 14.207], [7.365, 2.613, 7.351], [5.446, 6.078, 10.662], [4.688, 10.034, 7.693], [3.328, 9.23, 9.516], [1.381, 7.084, 12.645], [0.818, 8.078, 9.976], [3.777, 0.367, 11.526], [10.065, 7.369, 7.673], [2.804, 2.816, 5.073], [7.881, 3.848, 8.269], [5.769, 9.915, 10.152], [7.768, 2.114, 10.917], [1.689, 9.894, 7.084], [1.978, 3.761, 7.35], [2.412, 6.658, 15.158], [7.908, 6.655, 10.013], [3.549, 8.567, 5.804], [7.71, 10.076, 7.74], [3.045, 9.465, 11.096], [2.149, 4.701, 10.395], [2.926, 2.761, 8.219], [8.186, 3.61, 5.054], [1.425, 3.113, 5.965], [5.669, 7.706, 8.726], [8.322, 7.967, 10.905], [5.712, 9.878, 12.842], [6.202, 8.323, 13.26], [8.755, 2.403, 12.099], [6.228, 1.694, 11.404], [0.716, 8.096, 11.601], [9.304, 6.249, 5.311], [7.235, 2.443, 5.729], [7.643, 9.903, 6.13], [7.726, 0.898, 5.438], [8.061, 3.396, 9.815], [3.151, 5.543, 11.421], [0.268, 4.088, 5.394], [0.856, 7.983, 5.496], [7.732, 4.944, 24.608], [8.832, 8.463, 21.02], [1.188, 3.192, 24.232], [1.025, 4.977, 20.74], [7.73, 1.445, 24.604], [-0.284, 10.193, 22.847], [9.103, 8.442, 23.133], [3.533, 1.414, 20.978], [7.169, 8.143, 11.947], [-0.286, 3.194, 22.845], [4.931, 8.429, 19.144], [0.852, 10.047, 18.906], [8.828, 4.861, 20.982], [2.439, 10.2, 22.649], [3.588, 8.424, 20.955], [1.188, 10.193, 24.234], [1.189, 6.691, 24.228], [6.439, 6.692, 24.236], [0.882, 6.618, 18.846], [2.032, 3.154, 20.564], [3.854, 8.444, 23.13], [2.211, 10.128, 20.526], [2.483, 8.445, 24.6], [7.443, 10.244, 20.496], [7.422, 6.701, 20.551], [6.363, 8.476, 20.649], [6.435, 3.192, 24.233], [0.425, 5.004, 14.157], [7.381, 3.218, 20.56], [-0.453, 4.938, 19.31], [0.04, 1.444, 24.66], [4.965, 4.474, 17.266], [2.483, 4.942, 24.598], [9.102, 1.443, 23.133], [-0.308, 1.229, 19.037], [5.291, 8.446, 24.66], [4.964, 3.192, 22.842], [6.073, 10.322, 18.938], [8.839, 1.555, 20.704], [0.537, 3.18, 18.982], [4.766, 1.405, 19.316], [2.441, 6.694, 22.644], [6.272, 4.933, 20.822], [4.967, 6.694, 22.846], [3.85, 1.442, 23.133], [0.042, 4.945, 24.658], [-0.113, 5.452, 17.125], [7.69, 10.193, 22.649], [6.438, 10.193, 24.232], [9.1, 4.943, 23.133], [7.733, 8.443, 24.606], [4.797, 5.0, 19.355], [0.042, 8.44, 24.659], [2.247, 6.69, 20.551], [-0.439, 8.458, 19.34], [6.269, 1.475, 20.805], [3.532, 10.164, 18.974], [1.036, 1.35, 20.646], [3.864, 0.128, 15.098], [7.689, 6.693, 22.65], [-0.283, 6.692, 22.838], [5.29, 4.943, 24.657], [5.925, 3.179, 19.022], [3.559, 4.998, 21.012], [3.854, 4.942, 23.128], [5.288, 1.442, 24.659], [2.436, 3.188, 22.645], [2.481, 1.444, 24.608], [3.343, 3.266, 19.094], [7.686, 3.196, 22.648], [1.041, 8.369, 20.755], [4.969, 10.194, 22.84], [8.086, 2.912, 17.61], [0.2, 1.181, 15.927], [2.526, 8.915, 16.685], [2.344, 3.969, 16.714], [6.994, 3.182, 16.819], [8.374, 3.747, 18.713], [3.364, 1.248, 14.848], [6.811, 8.362, 14.69], [-0.084, 7.962, 17.242], [2.749, 2.307, 14.522], [-0.3, 0.976, 14.795], [6.781, 6.316, 16.378], [0.218, 6.692, 17.552], [6.079, 6.605, 18.972], [0.866, 1.774, 12.643], [9.247, 4.876, 11.992], [10.208, 7.086, 14.685], [5.653, 3.212, 17.444], [6.537, 10.5, 16.33], [8.815, 10.057, 18.979], [5.053, 8.464, 17.189], [8.82, 6.713, 19.103], [8.838, 1.807, 17.471], [9.72, 5.77, 14.629], [4.921, 1.985, 17.258], [3.534, 6.686, 18.975], [8.504, 5.323, 14.489]]}, "run_times": ["melt and quench of 2 cells with the learned potential PET-MAD, 64 runs (171 atoms): 2,115 to 7,243 s each on 4 vCPUs (AMD EPYC, Intel Xeon).", "r²SCAN relaxation, 126 runs (171 atoms): 145 to 894 s each on 16 vCPUs (AMD EPYC, Intel Xeon).", "HSE06 single point, 4 runs (171 atoms): 556 to 896 s each on 16 vCPUs (AMD EPYC, Intel Xeon)."]}